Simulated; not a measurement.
{"formula": "Li4Ta3NbO12", "space_group": "R3", "property": "point defect", "of": {"defect": "Li vacancy", "site": ["Li", "3a", 0, 0, 0.4987]}, "method": {"name": "HSE06 supercell at one k-point, with the atoms held where r²SCAN left them after a search in PBEsol, and corrected for its size", "program": "VASP 6.6.1, with our DFT code for the band gap and the permittivities, and pydefect 0.10.1 for the correction", "known_error": "This sort of defect wasn't checked systematically, but donors' levels deeper than 0.1 eV were 0.3 eV from measured ones on average, and anion vacancies' 0.5 eV; it binds localised holes less deeply than our study in r²SCAN, by up to 2 eV in the widest gaps."}, "notes": ["In such a compound of Nb and Ta, HSE06's gap may be too wide as well as too narrow, and the levels' depths err with it.", "The remaining notes are on the crystal's structure and ground state.", "In a wide-gap oxide of Ti, V, Nb, Ta, Mo or W, the gap in r²SCAN is typically 0 to 15% below the measured edge of absorption, by our tests."], "caution": "Some of these results are doubtful; see the notes after them.", "values": {"host_band_gap_eV": 5.18, "stable_charges": null, "transition_levels": [{"charges": "+2/-1", "above_valence_band_eV": null, "below_conduction_band_eV": null}]}, "structure": {"cell": {"a": 5.136, "c": 27.638}, "sites": [["Li", "3a", 0, 0, 0], ["Li", "3a", 0, 0, 0.2489], ["Li", "3a", 0, 0, 0.4987], ["Li", "3a", 0, 0, 0.7482], ["Ta", "3a", 0, 0, 0.1405], ["Ta", "3a", 0, 0, 0.3905], ["Ta", "3a", 0, 0, 0.8904], ["Nb", "3a", 0, 0, 0.6402], ["O", "9b", 0.0459, 0.7025, 0.3567], ["O", "9b", 0.0469, 0.3439, 0.1067], ["O", "9b", 0.0469, 0.3436, 0.6066], ["O", "9b", 0.0471, 0.703, 0.8567]], "relaxed_in": "r²SCAN", "starting_structure": "an ordered model of a disordered alloy, made by putting other elements into a structure from the Materials Project or the Crystallography Open Database and relaxing it with the learned potential PET-OMat"}, "ground_state": {"method": "r²SCAN", "program": "our DFT code", "energy_above_hull_meV_per_atom": 1, "magnetic_order": "none"}, "notes_on_the_results": {"notes": ["Charges from +3 to −1 were calculated, in a supercell of 80 atoms whose images lie 10.3 Å apart. There, at one mean-value k-point, away from Γ, VASP relaxed 16 defect structures with PBEsol, and then, with r²SCAN, the best at each charge that the defect held. A relaxation stops, often at its first step in the second functional, once it is predicted to gain under 4 meV more in the first or 8 meV in the second, and that gain is counted. One that runs out of steps may have up to 50 meV left. The size correction (after Kumagai and Oba) uses a static permittivity of 32 to 41 by axis. Of three sites it is on the one that is lowest at a charge of −1, by 0.02 and 0.03 eV in PBEsol. Its other charges were started only there, and on another site its levels may differ. Of the four sites that Li has, only three were calculated.", "VASP then ran HSE06 on four of the defect's structures and on the perfect cell, with the atoms held. Those are the states that were stable in r²SCAN or might become so, and the hybrid hasn't tested any other charge. The valence-band top is the perfect cell's highest level, moved by r²SCAN's step from its k-point to the true top, and the gap of 5.2 eV is HSE06's by our DFT code. These values leave out spin–orbit coupling, which narrows the ground state's gap by 0.08 eV.", "The study in r²SCAN has these doubts. At a charge of +2, but for the move of the valence-band top to HSE06's, holes are bound hardly more deeply than in the perfect crystal, if at all, and may lie on the host. So that charge isn't counted. The closed shell at a charge of +1 came out unstable beside a stable open one, from whose structure it wasn't started. So a lower form or spin of it may have been missed, and its energy and levels aren't settled. By this method a hole also traps itself in the perfect crystal, by 0.77 eV, so no more than the rest of its depth binds it to the defect. Whether a charge more positive than +1 is stable isn't known, since that turns on an energy that this method can't give. The hybrid ran only on its structures, so a level beside a charge of +2 and +1 isn't settled here either.", "As the Fermi level rises through the gap, the defect's charge seems to go from +2 to −1. (+2/−1) isn't settled, and came out 0.92 eV above the valence-band top and 4.26 eV below the conduction-band bottom. It takes more than one electron at once (negative U), and there the charge +1 lies 0.11 eV higher and 0 lies 0.11 eV higher.", "Counting from the valence-band top, the study from r²SCAN's energies, in the same gap, has (+2/0) unsettled at 0.77 eV; (0/−1) at 0.95 eV. That study's energy at a charge of 0 isn't plain r²SCAN's, whose self-interaction tends to spread a carrier. The trapped hole's energy is taken from its orbital, as calculated in the same structure without that carrier. Not all of that study's levels are settled.", "At a charge of −1, its 6 nearest O (at first 2.04 to 2.26 Å away) move about 0.1 Å outwards. At a charge of +2, with one unpaired electron and 90% of the atoms' spin on two O, its 6 nearest O (at first 2.04 to 2.26 Å away) move by up to 0.2 Å outwards and 0.5 Å inwards.", "At a charge of +1, HSE06 leaves a force of 1.1 eV/Å, net of any in the perfect cell, on an atom of a localised state that misses being stable by 0.11 eV, so that state might gain up to some tenths of an eV by relaxing. With self-interaction taken out, the study in r²SCAN traps a hole 0.95 eV from the valence-band top, at a charge of 0. Methods can differ by half an eV or more on such a carrier, even on one structure."]}, "run_times": {"this_property": ["Our DFT code, r²SCAN single point (20 atoms, 49 k-points): 9 s on 4 vCPUs (AMD EPYC).", "Our DFT code, HSE06 single point with band energies (20 atoms, 32 k-points, bands at 4 k-points): 54 s on 16 vCPUs (AMD EPYC).", "Our DFT code, r²SCAN single point with band energies (20 atoms, 108 k-points, bands at 4 k-points): 15 s on 4 vCPUs (AMD EPYC).", "Our DFT code, r²SCAN DFPT Γ-point phonons, permittivity and Born charges with their ground state (20 atoms, 49 k-points, 49-point k-mesh for the density and further k-points of its own for the field's response): 32 s on 16 vCPUs (AMD EPYC).", "pydefect, finite-size charge corrections, 27 runs: 2 to 3 s each on 4 vCPUs (AMD EPYC), summing to 65 s.", "Its runs, timed or not, include those on the perfect crystal, and the semilocal search for the defect's structures."]}}